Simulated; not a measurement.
{"formula": "LaCuZn", "space_group": "C2/m", "property": "relaxed structure and formation energy", "method": {"name": "r²SCAN", "program": "dft", "known_error": "On alloys and other crystals with few anions or none in our tests, it missed measured formation enthalpies by 0.05 eV per atom and volumes by 1.5% on average. Its competing phases and elements may have used any of our builds. Put on one zero, their energies agreed within 0.13 meV per atom in nine of ten, but about one magnetic run in fifty ended in another state."}, "notes": ["A learned potential took the relaxation's first steps, and DFT finished it. No distortion of lower symmetry was looked for, except any that an order of spins or orbitals brings, so the crystal may be unstable against one.", "The hull is built from a list of measured and predicted phases of these elements, in the same method. Most of those were relaxed by a learned potential and then loosely by DFT, which in a few left the potential's cell as it was.", "In our tests the cohesive energies of 22 transition metals missed by 0.4 eV per atom on average, and a compound carries its elements' errors in proportion.", "The states at the Fermi level are averaged over about 0.1 eV.", "The formation energy is relative to double hcp La, fcc Cu and hcp Zn."], "structure": {"cell": {"a": 9.939, "b": 4.488, "c": 7.257, "beta": 129.61}, "sites": [["La", "4i", 0.051, 0, 0.2943], ["Cu", "4i", 0.3452, 0, 0.2899], ["Zn", "4i", 0.3245, 0, 0.8969]], "relaxed_in": "r²SCAN", "before_relaxation": {"source": "a calculated one from the Alexandria database", "space_group": "C2/m", "cell": {"a": 10.165, "b": 4.507, "c": 7.245, "beta": 130}, "sites": [["La", "4i", 0.0465, 0, 0.2933], ["Cu", "4i", 0.3426, 0, 0.2922], ["Zn", "4i", 0.326, 0, 0.8934]]}}, "values": {"formation_energy_eV_per_atom": -0.285, "energy_above_hull_meV_per_atom": 12, "cohesive_energy_eV_per_atom": 3.38, "band_gap_eV": 0.0, "states_at_fermi_level_per_eV_per_atom": 0.54, "unenhanced_sommerfeld_coefficient_mJ_per_K2_per_mol_of_atoms": 1.26, "density_g_per_cm3": 7.13, "volume_Å3_per_atom": 20.78, "magnetic_order": "none", "dimensions_of_bonding": 3, "is_polar": false, "nearest_neighbours_Å": {"Cu–Cu": 2.61, "Cu–Zn": 2.61, "La–Cu": 2.94}, "neighbours": {"La": "6 Cu at 2.94 to 3.49 Å, 6 Zn at 3.04 to 3.37 Å and 4 La (1 at 3.71, 1 at 3.72 and 2 at 3.81 Å)", "Cu": "1 Cu at 2.61 Å, 3 Zn (2 at 2.61 and 1 at 2.73 Å) and 5 La (1 at 2.94, 2 at 3.02 and 2 at 3.35 Å)", "Zn": "3 Cu (2 at 2.61 and 1 at 2.73 Å), 1 Zn at 2.78 Å and 6 La at 3.04 to 3.37 Å"}, "lowest_mixture_of_other_formulas": [{"formula": "LaCu2", "space_group": "P6/mmm", "share_of_atoms": 0.5, "formation_energy_eV_per_atom": -0.195, "structure_is_from": "the Materials Project"}, {"formula": "LaZn2", "space_group": "Imma", "share_of_atoms": 0.5, "formation_energy_eV_per_atom": -0.4, "structure_is_from": "the Materials Project"}], "energy_above_that_mixture_meV_per_atom": 12}, "notes_on_the_results": {"notes": ["Another structure of this formula, one from Alexandria in space group Pnma, lies 5 meV per atom below the crystal. That structure has a formation energy of −0.290 eV per atom and 20.9 Å³ per atom, and is listed with 12 atoms in its primitive cell. On its own mesh of k-points, that structure's gap is zero in r²SCAN.", "No lower state came from starting with parallel or opposed spins."]}, "run_times": {"relaxation_and_ground_state": ["The learned potential PET-MAD, first guess at the structure, which DFT may not use (6 atoms): 8 s on 4 vCPUs (AMD EPYC).", "r²SCAN single point, 7 runs (6 atoms): from 9 s (256 k-points, light settings) to 25 s (256 k-points, spin-polarised, light settings) on 4 vCPUs (AMD EPYC), summing to 1.9 min.", "r²SCAN single point, 4 runs (12 atoms, 128 k-points, spin-polarised, light settings): 12 to 17 s each on 16 vCPUs (AMD EPYC), summing to 54 s.", "r²SCAN relaxation (6 atoms, 320 k-points, 7 steps): 12 s on 16 vCPUs (AMD EPYC).", "r²SCAN single point with band energies (6 atoms, 384 k-points, bands at 472 k-points): 12 s on 16 vCPUs (AMD EPYC).", "Together these used 29 vCPU-minutes."]}}